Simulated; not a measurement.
{"formula": "CaLaY2Fe", "space_group": "P4/mmm", "property": "magnetic ground state among collinear orders", "method": {"name": "r²SCAN", "program": "dft", "known_error": "On metals of V to Ni other than oxides and halides in our tests, it told rightly whether a magnet has a net moment or is an antiferromagnet in 82 of 96, made strong magnets' net moments 14% too large on average, and gave moments to 13 of 22 that have no magnetic order. Its competing phases and elements may have used any of our builds. Put on one zero, their energies agreed within 0.13 meV per atom in nine of ten, but about one magnetic run in fifty ended in another state."}, "notes": ["The moments are spins alone, and a site's is that within a sphere whose radius is about 0.4 of its atom's shortest bond.", "r²SCAN puts the magnetic metals Cr, Fe and Co too low in energy beside many of their compounds, so one that has been made can seem unstable, most of all where that element is among its competing phases.", "Plain r²SCAN's moments in the antiferromagnetic metals that we tested were about right where the measured ones are large, but 1 to 2 μB too high where those are about 2 μB or less. Plain r²SCAN also gives moments, small or large, to many metals that have no magnetic order."], "caution": "Some of these results are doubtful; see the notes after them.", "values": {"magnetic_order": "antiferromagnetic", "kind_of_order_is_decided_in_this_method": true, "net_moment_μB_per_formula_unit": 0.0, "site_moments_μB": {"Y": [0.23, -0.23, 0.0], "Fe": [1.51, -1.51]}, "list_of_orders": [{"order": "spins opposed in all of the Fe–Fe pairs at 5.35 Å and none at 5.51 Å", "energy_meV_per_magnetic_atom": -0.6}, {"order": "parallel spins on Fe", "energy_meV_per_magnetic_atom": 0}, {"order": "spins opposed in all of the Fe–Fe pairs at 5.35 Å and all at 5.51 Å", "energy_meV_per_magnetic_atom": 8.0}, {"order": "the ground state's order (spins opposed in all of the Fe–Fe pairs at 5.35 Å and half at 5.51 Å)", "energy_meV_per_magnetic_atom": 10.3}]}, "structure": {"cell": {"a": 5.484, "c": 5.434}, "sites": [["Ca", "1a", 0, 0, 0], ["La", "1c", 0.5, 0.5, 0], ["Y", "2e", 0, 0.5, 0.5], ["Fe", "1d", 0.5, 0.5, 0.5]], "relaxed_in": "r²SCAN", "starting_structure": "a calculated one from the Alexandria database"}, "ground_state": {"method": "r²SCAN", "program": "dft", "energy_above_hull_meV_per_atom": 180}, "notes_on_the_results": {"notes": ["By their coarse meshes of k-points, the list's energies can be several meV off.", "Spins are opposed in all of the Fe–Fe pairs at 5.43 Å and in half at 5.48 Å. The spins form alternating (101) layers, 3.9 Å apart.", "This is the lowest state found from 13 collinear starts. The list's distances and energies, per Fe, are from rougher runs with fewer k-points, on the structure relaxed from parallel spins. With the two compared states relaxed and with the full k-points, this state lies 7.8 meV per Fe below the state whose large Fe spins are parallel. The order that is lowest in the list ends 2.8 meV per Fe above this one. The list leaves out further states, from +10.4 up.", "In its magnetic order, a distortion strains the crystal by up to 1.6%, which is averaged out in the structure that is given."]}}